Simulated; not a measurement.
{"formula": "BaH4I2O10·2H2O", "space_group": "C2/c", "property": "orbital make-up of the electronic states", "method": {"name": "r²SCAN, with Löwdin's projections of the states", "program": "our DFT code", "known_error": "In our tests on 61 crystals, our DFT code and VASP agreed within 0.05 eV on a centre and 1 point on a share nine times in ten, but another choice of orbitals often changes a share by 10 to 60% of itself, and typically moves a centre by 0.1 eV, or by 0.3 for an early metal's d and 0.7 for a metal's p."}, "notes": ["Our DFT code projects the states on free atoms' orbitals, made orthogonal by Löwdin's method, and our own script averages over energy, so counts and shares are approximate.", "A shell's centre is the mean energy of the middle 80% of its filled states, over all its element's atoms, and its marks are the means around their 10% and 90% points. Its count includes its share of the bonds, so a formally empty shell has one too.", "What a shell has below the lowest energy that is counted, as in the 2s bands of N, O and F, is left out, so its count can be short.", "Energies are from the valence-band top, and states are counted down to −12 eV, or −17 for Ba 5p. A shell may have gaps between its marks, so its centre is a mean and needn't be a level. Weight in a distant band can pull a mark far out, and the centre too.", "The shares of the highest filled and the lowest empty state are means over any states that are degenerate with them. Those within 0.3 eV can differ, since a flatter band nearby can outweigh that state.", "The empty d shell of Ba is projected on for the shares, and not for the counts.", "The d shell of Ba is wide enough to take in part of the neighbours' states, so its weight in the filled states can be too high.", "These states are calculated without spin–orbit coupling, which would split Ba 5p and I 5p.", "The remaining notes are on the crystal's structure and ground state.", "The gap in r²SCAN is typically 20 to 30% too narrow, by our tests."], "caution": "Some of these results are doubtful; see the notes after them.", "structure": {"cell": {"a": 12.757, "b": 7.978, "c": 9.471, "beta": 94.37}, "sites": [["Ba", "4e", 0, 0.063, 0.25], ["H", "8f", 0.0075, 0.284, 0.9641], ["H", "8f", 0.1181, 0.1995, 0.9959], ["H", "8f", 0.1241, 0.502, 0.6042], ["H", "8f", 0.1985, 0.2544, 0.7822], ["I", "8f", 0.2141, 0.3959, 0.3965], ["O", "8f", 0.044, 0.1767, 0.9721], ["O", "8f", 0.1025, 0.44, 0.515], ["O", "8f", 0.1192, 0.3761, 0.2473], ["O", "8f", 0.171, 0.1666, 0.7135], ["O", "8f", 0.1915, 0.1511, 0.4328], ["O", "8f", 0.244, 0.1106, 0.1047]], "relaxed_in": "r²SCAN", "starting_structure": "a calculated one from the Materials Project"}, "values": {"filled_shells": {"Ba 5p": {"electrons_per_atom": 6.0, "centre_eV": -9.71, "lower_mark_eV": -9.9, "upper_mark_eV": -8.9}, "H 1s": {"electrons_per_atom": 0.3, "centre_eV": -6.27, "lower_mark_eV": -8.4, "upper_mark_eV": -3.3}, "I 5p": {"electrons_per_atom": 1.6, "centre_eV": -6.1, "lower_mark_eV": -8.1, "upper_mark_eV": -3.5}, "O 2p": {"electrons_per_atom": 5.0, "centre_eV": -2.42, "lower_mark_eV": -6.6, "upper_mark_eV": -0.4}}, "shares_within_0.3_eV_of_the_valence_band_top_percent": {"O 2p": 98, "the rest": 2}, "shares_within_0.3_eV_of_the_conduction_band_bottom_percent": {"O 2p": 52, "H 1s": 4, "I 5p": 1, "Ba 5d": 1, "the rest": 42}, "shares_of_the_highest_filled_state_percent": {"O 2p": 98, "I 5p": 1, "the rest": 1}, "shares_of_the_lowest_empty_state_percent": {"O 2p": 48, "H 1s": 5, "I 5p": 1, "Ba 5d": 1, "the rest": 45}}, "ground_state": {"method": "r²SCAN", "program": "our DFT code", "energy_above_hull_meV_per_atom": 48, "magnetic_order": "none"}, "notes_on_the_results": {"notes": ["The highest energy at which Ba 5p holds most of the states is −9.31 eV, and the next band begins 1.45 eV above that.", "The rest of the states lies in shells that aren't named, such as most elements' outer s, or in no orbital, as between the atoms. At the conduction-band bottom it is so large that the named shells are a poor description. Most metals' empty p shells aren't projected on, so their neighbours' counts and shares take in part of that weight."]}, "run_times": {"this_property": ["Our DFT code, r²SCAN single point with density of states, 2 runs (46 atoms, 48 k-points, 384-point k-mesh for the density of states): 69 to 72 s each on 16 vCPUs (AMD EPYC).", "Of these, the runs added for the analysis of the shells (methods run: r²SCAN) used 18 vCPU-minutes.", "Of these, the runs added for the analysis of the band edges (methods run: r²SCAN) used 19 vCPU-minutes.", "A calculation may also rest on runs that weren't added for it."]}}